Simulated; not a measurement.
{"formula": "Sr3Al2Ge4", "space_group": "C2/m", "property": "optical response and colour of a metal", "method": {"name": "r²SCAN", "program": "dft", "known_error": "In our tests on 21 metals, its reflectance near 633 nm missed the measured one by 4 percentage points in the median, but by 19 to 28 in copper, TiN and AuAl₂, and in an earlier test by 38 in VN."}, "notes": ["The spectrum is that of independent particles, without local fields or spin–orbit coupling. The free electrons' damping isn't calculated, but taken as 0.1 eV. The transitions between bands are smeared by 0.1 eV, and their lifetimes, which would smooth peaks and dips, are left out.", "A reflectance is a flat surface's at normal incidence, and the colour is that of its mirror reflection in daylight. They and ε are means over polarisations. The film is free-standing and has that mean ε, and the sunlight is AM1.5G. The sphere is far smaller than the wavelength, and a value for a range is a mean over photon energy. The dip is the lowest clear local minimum from 390 to 750 nm, and its place is only rough.", "The lowest plasmon is taken as the first energy at which ε₁ rises through zero with an ε₂ under 2, or under 5 if that zero is sharp. The strongest peak of energy loss can lie far higher. Over 8 eV ε₁ often grazes zero, so the plasmon can be many eV wide, and another zero could have counted. Its energy hasn't been tested against measurement.", "The remaining notes are on the crystal's structure and ground state.", "A crystal with this formula and space group has been made, but this one began from another, predicted structure, and needn't have the same arrangement of atoms."], "caution": "The crystal's structure or ground state is in some doubt; see the notes after the results.", "structure": {"cell": {"a": 12.047, "b": 4.321, "c": 8.817, "beta": 96.31}, "sites": [["Sr", "2a", 0, 0, 0], ["Sr", "4i", 0.3357, 0, 0.3298], ["Al", "4i", 0.3895, 0, 0.7252], ["Ge", "4i", 0.0644, 0, 0.3922], ["Ge", "4i", 0.2928, 0, 0.9584]], "relaxed_in": "r²SCAN", "starting_structure": "a calculated one from the Alexandria database"}, "values": {"unscreened_plasma_energy_of_free_electrons_eV": 3.72, "least_unscreened_plasma_energy_over_polarisations_eV": 2.09, "polarisation_of_plasmon_and_onset": "in the direction in which the crystal conducts best", "lowest_plasmon_eV": 12.88, "interband_onset_eV": null, "reflectance_percent": {"450 nm": 42, "550 nm": 39, "633 nm": 38, "650 nm": 38}, "permittivity_at_633_nm": {"ε1": 3.4, "ε2": 11}, "dip_in_reflectance": {"wavelength_nm": 650, "reflectance_percent": 38}, "interband_ε2": {"0.5 eV": 39, "0.75 eV": 23, "1 eV": 25, "1.25 eV": 17, "1.5 eV": 12, "2 eV": 11, "3 eV": 12, "5 eV": 6.6}, "colour_CIELAB": {"L*": 69, "a*": 0, "b*": -4, "C*": 4}, "sunlight_absorbed_by_an_opaque_piece_percent": 51, "daylight_through_a_10_nm_film_percent": 36, "width_of_hyperbolic_range_eV": 0.0, "absorption_of_a_small_sphere_in_water_um2_per_um3": {"400 to 700 nm": 16, "700 to 1350 nm": 9.7}, "mean_interband_ε2_from_800_to_2500_nm": 22}, "ground_state": {"method": "r²SCAN", "program": "dft", "energy_above_hull_meV_per_atom": 76, "magnetic_order": "none"}, "notes_on_the_results": {"notes": ["The free electrons' plasma energy is 3.72 eV (4.7 along b, 3.9 at 30° from c and 2.1 at 37° from a). The plasmon is given for light polarised in the direction in which the crystal conducts best. That polarisation's ε₁ first rises through zero at 1.66 eV, but with an ε₂ of 10 that is too damped to count as a plasmon. The lowest zero that is sharp, or has little loss, is the plasmon at 12.88 eV.", "Up to 8 eV, the mean ε₂ of the transitions between bands has a local peak of 14 at 2.6 eV. For light polarised in the direction in which the crystal conducts best, the ε₂ of the transitions between bands is already over 1 at 0.3 eV, the lowest energy that is looked at, so no onset is given. A clear window, in which it stays under 1 just above the plasmon, is looked for only where the plasmon lies under 5 eV.", "At 633 nm, by axis, ε is 2.8 + 13i at 26° from a, 3.4 + 7.8i at 32° from c and 4.1 + 12i along b. Depending on the polarisation, the reflectance runs from 29 to 46%, a contrast of 17 points.", "The absorption of a small sphere of it in water has no strong, clear peak between 0.5 and 5 eV, but rises to 72 μm² per μm³ by 5 eV. The sphere's plasmon needs ε₁ near −3.5 and a small ε₂.", "From 3.07 eV to 6.30 eV, ε₁ is negative for one polarisation and positive for another, and that is the widest of several such stretches. But to count as hyperbolic it has to be larger in size than ε₂ in both, and no such range is 0.05 eV wide. Within that stretch it comes nearest at 4.17 eV, where ε is −5.4 + 10i at 35° from c and 4.1 + 7.7i at 41° from a.", "The remaining notes are on the crystal's structure and ground state.", "Another structure of this formula, one from the Materials Project in space group C2/m too but with its atoms arranged differently, lies 76 meV per atom below the crystal."]}, "run_times": {"this_property": ["r²SCAN single point with independent-particle optics (9 atoms, 288 k-points, 144-point k-mesh for the optics, 126 bands, k·p interpolation between the k-points): 2.1 min on 4 vCPUs (AMD EPYC)."]}}